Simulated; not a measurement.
{"formula": "KOsOF4", "space_group": "C2/m", "property": "relaxed structure and formation energy", "method": {"name": "r²SCAN", "program": "dft", "known_error": "On oxides and halides in our tests, it missed measured formation enthalpies by 0.07 eV per atom and volumes by 1% on average. Its competing phases and elements may have used any of our builds. Put on one zero, their energies agreed within 0.13 meV per atom in nine of ten, but about one magnetic run in fifty ended in another state."}, "notes": ["A learned potential took the relaxation's first steps, and DFT finished it. No distortion of lower symmetry was looked for, except any that an order of spins or orbitals brings, so the crystal may be unstable against one.", "The values with spin–orbit coupling rest on a further run, with no atom moved and the spins started along c. All the others leave it out.", "The hull is built from a list of measured and predicted phases of these elements, in the same method. Most of those were relaxed by a learned potential and then loosely by DFT, which in a few left the potential's cell as it was.", "In our tests the cohesive energies of 22 transition metals missed by 0.4 eV per atom on average, and a compound carries its elements' errors in proportion.", "A label such as F1 counts that element's sites, in the structure's order.", "The formation energy is relative to bcc K, hcp Os, O₂ molecules and F₂ molecules.", "Our list of phases has no other structure of this formula, so none was compared.", "Its gap is called direct or indirect in the zone of the magnetic cell, which is twice as large as the crystal's primitive cell and folds its bands.", "With spin–orbit coupling a gap in r²SCAN is usually too narrow, so it needn't be nearer the real one than the gap without.", "The magnetic orders were compared without spin–orbit coupling, which is strong on Os, and can change which is lowest.", "r²SCAN can choose the wrong magnetic order, or give one to a crystal that really has none."], "caution": "Some of these results are doubtful; see the notes after them.", "values": {"formation_energy_eV_per_atom": -2.239, "energy_above_hull_meV_per_atom": 0, "cohesive_energy_eV_per_atom": 4.43, "band_gap_eV": 1.18, "gap_is_direct": false, "least_direct_gap_eV": 1.22, "density_g_per_cm3": 5.36, "volume_Å3_per_atom": 14.23, "magnetic_order": "antiferromagnetic", "kind_of_order_is_decided_in_this_method": true, "net_moment_μB_per_formula_unit": 0.0, "formation_energy_with_spin_orbit_eV_per_atom": -2.241, "band_gap_with_spin_orbit_eV": 0.95, "dimensions_of_bonding": 3, "is_polar": false, "nearest_neighbours_Å": {"Os–O": 1.86, "Os–F": 1.92, "K–F": 2.73}, "neighbours": {"K": "10 F (4 at 2.73, 2 at 2.77 and 4 at 3.02 Å) and 2 O at 3.20 Å [distorted KF₁₀O₂ cuboctahedron]", "Os": "2 O at 1.86 Å and 4 F at 1.92 Å [OsO₂F₄ octahedron, angles 84 to 96°]", "O": "2 Os at 1.86 Å (180° apart) and 2 K at 3.20 Å", "F1": "1 Os at 1.92 Å and 3 K (1 at 2.77 and 2 at 3.02 Å)", "F2": "1 Os at 1.92 Å and 2 K at 2.73 Å"}, "shortest_distances_of_other_pairs_Å": {"K–Os": 3.7, "K–K": 3.72, "Os–Os": 3.72}, "lowest_mixture_of_other_formulas": [{"formula": "KOsF6", "space_group": "R-3", "share_of_atoms": 0.571, "formation_energy_eV_per_atom": -2.407, "structure_is_from": "the Materials Project"}, {"formula": "KOsO2F2", "space_group": "C222_1", "share_of_atoms": 0.429, "formation_energy_eV_per_atom": -1.952, "structure_is_from": "our own calculations"}], "energy_above_that_mixture_meV_per_atom": -27}, "structure": {"cell": {"a": 9.191, "b": 3.721, "c": 6.397, "beta": 114.44}, "sites": [["K", "2a", 0, 0, 0], ["Os", "2d", 0, 0.5, 0.5], ["O", "2c", 0, 0, 0.5], ["F", "4i", 0.3305, 0, 0.1965], ["F", "4i", 0.3642, 0, 0.6612]], "relaxed_in": "r²SCAN", "before_relaxation": {"source": "a guess, made by putting other elements into another crystal's structure, and relaxing or resizing it with learned potentials", "space_group": "C2/m", "cell": {"a": 9.286, "b": 3.635, "c": 6.652, "beta": 114.67}, "sites": [["K", "2a", 0, 0, 0], ["Os", "2d", 0, 0.5, 0.5], ["O", "2c", 0, 0, 0.5], ["F", "4i", 0.3304, 0, 0.2048], ["F", "4i", 0.3704, 0, 0.6649]]}}, "notes_on_the_results": {"notes": ["Through its 2 O and 4 F, Os shares corners with 2 Os (Os–O–Os 180°). That count leaves out K.", "The relaxed crystal is itself among the listed phases, one built by analogy with a form of KOsOCl₄.", "Without a U, the gap in r²SCAN of a compound with moments on an open d shell can be several times too narrow."]}, "run_times": {"relaxation_and_ground_state": ["The learned potential PET-MAD, first guess at the structure, which DFT may not use (7 atoms): 10 s on 4 vCPUs (AMD EPYC).", "r²SCAN single point, 11 runs: from 8 s (7 atoms, 192 k-points, light settings) to 20 s (14 atoms, 96 k-points, spin-polarised, light settings) on 4 vCPUs (Intel Xeon), summing to 2.4 min.", "r²SCAN single point, 9 runs (spin-polarised): from 8 s (14 atoms, 96 k-points, light settings) to 28 s (14 atoms, 240 k-points) on 16 vCPUs (Intel Xeon), summing to 2.2 min.", "r²SCAN relaxation, 8 runs (spin-polarised): from 13 s (14 atoms, 45 k-points, 6 steps) to 43 s (14 atoms, 200 k-points, 4 steps) on 16 vCPUs (Intel Xeon), summing to 3.5 min.", "r²SCAN single point with band energies, 3 runs (14 atoms, 200 k-points, spin-polarised): from 19 s (bands at 15 k-points) to 34 s (bands at 216 k-points) on 16 vCPUs (Intel Xeon), summing to 76 s.", "r²SCAN single point with band energies (14 atoms, 36 k-points, bands at 12 k-points, spin-polarised): 20 s on 4 vCPUs (Intel Xeon).", "r²SCAN+SOC single point with band energies, 2 runs (14 atoms, 36 k-points): 26 s (bands at 12 k-points) and 39 s (with a search for the band edges over many further k-points) on 16 vCPUs (Intel Xeon).", "Together these used 2.3 vCPU-hours."]}}